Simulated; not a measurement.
{"formula": "Cs2NbCl6", "space_group": "I4/mmm", "property": "refractive index and optical absorption", "method": {"name": "r²SCAN+rVV10 by independent particles, moved to HSE06's gap, without excitons, local fields, phonons or spin–orbit coupling", "program": "our DFT code", "known_error": "We have no test on magnets, and in our tests on 54 other crystals with direct gaps over 1.2 eV, it missed the refractive index measured below the gap by 3% on average."}, "notes": ["The onsets share the error of HSE06's gap. In our one test on a magnet of a 4d or 5d metal HSE06's gap was about 2 eV wider than the measured one, and in 44 magnetic insulators of 3d metals it missed by 0.7 eV on average.", "The remaining notes are on the crystal's structure and ground state.", "Without a U, the gap in r²SCAN+rVV10 of a compound with moments on an open d shell can be several times too narrow.", "r²SCAN+rVV10 can choose the wrong magnetic order, or give one to a crystal that really has none."], "caution": "Some of these results are doubtful; see the notes after them.", "values": {"refractive_index_at_long_wavelengths": 1.86, "electronic_permittivity": 3.46, "refractive_index_at_589_nm": 1.86, "refractive_index_at_589_nm_by_polarisation": {"across c": 1.85, "along c": 1.88}, "birefringence_at_long_wavelengths": 0.053, "birefringence_at_589_nm": 0.183, "abbe_number": null, "onset_of_direct_absorption_at_1_per_μm_eV": 1.64, "onset_above_band_gap_eV": 0.01, "onset_of_direct_absorption_at_10_per_μm_eV": 4.41, "direct_absorption_at_589_nm_per_μm": 1.6, "efficiency_of_an_ideal_solar_cell_0.5_μm_thick_by_direct_absorption_percent": 14.9}, "structure": {"cell": {"a": 7.311, "c": 10.013}, "sites": [["Cs", "4d", 0, 0.5, 0.25], ["Nb", "2a", 0, 0, 0], ["Cl", "4e", 0, 0, 0.2401], ["Cl", "8h", 0.2357, 0.2357, 0]], "relaxed_in": "r²SCAN+rVV10", "starting_structure": "a guess, made by putting other elements into another crystal's structure, and relaxing or resizing it with learned potentials"}, "ground_state": {"method": "r²SCAN+rVV10", "program": "our DFT code", "energy_above_hull_meV_per_atom": 0, "magnetic_order": "antiferromagnetic"}, "notes_on_the_results": {"notes": ["Every transition is moved up by 1.14 eV, which makes the least direct gap 1.64 eV, as in HSE06. That is also its band gap, to within 0.02 eV.", "The transition across r²SCAN+rVV10's least direct gap is forbidden or nearly so: its Kane energy 2|p|²/m is under 0.01 eV. No transition at that point up to 3.0 eV higher has a mean Kane energy of 1 eV.", "Some polarisation reaches 1 per μm at 1.64 eV, and each has done so by 2.06 eV. But they don't all reach it at once until 4.30 eV.", "Up to 9 eV, the mean ε₂, smoothed by 0.1 eV, has peaks of 3.3 at 5.0 eV and 3.4 at 7.6 eV.", "Light of 589 nm lies above the direct gap, so the index there is the real part of a complex one, which we haven't tested and which can change fast with the wavelength. The mean index rises by 0.1745 from 656 to 486 nm, for an Abbe number of 4.9, which doesn't count, since the crystal absorbs at or near those wavelengths.", "Sunlight (AM1.5G) offers 24.6 mA/cm² above the band gap of 1.63 eV, of which a film 500 nm thick on a mirror, with no reflection at its front, absorbs 12.3. With only the radiative loss of a perfect absorber with that gap, a film's efficiency would be 14.9%. That is as uncertain as the absorption near the edge.", "The shift exceeds the gap that it corrects, so the strength of the absorption near the edge is uncertain. Where that absorption is strong, the index is uncertain too, even at long wavelengths. In a magnet one shift for all transitions is crude, and those within an ion's own shell, which colour many such crystals, are missing. Its magnetic order, with its orbitals, has less symmetry than the given structure, and so adds to any difference between polarisations. Domains, or warmth, would average that part out.", "The order of its spins splits polarisations that the given structure makes alike, so the spread of the onsets is unsure, and the birefringence may owe something to that order.", "The remaining notes are on the crystal's structure and ground state.", "An estimate puts this formula's other structure higher. It rests on a stored DFT result in VASP's r²SCAN+D3, shifted by a fit to the scale of our DFT code's r²SCAN+rVV10. Only the shift depends on a structure that a learned potential relaxed.", "In its magnetic order, a distortion strains the crystal by up to 0.5% and shifts atoms by up to 0.02 Å, which is averaged out in the structure that is given."]}, "run_times": {"this_property": ["Our DFT code, HSE06 single point with band energies (18 atoms, 15 k-points, bands at 8 k-points, spin-polarised): 3.7 min on 16 vCPUs (Intel Xeon).", "Our DFT code, r²SCAN+rVV10 single point with independent-particle optics (18 atoms, 108 k-points, 177 bands, k·p interpolation between the k-points, spin-polarised): 99 s on 16 vCPUs (Intel Xeon).", "Our DFT code, r²SCAN+rVV10 single point with independent-particle optics (18 atoms, 108 k-points, 1 k-point for the optics, 39 empty bands, spin-polarised): 76 s on 16 vCPUs (Intel Xeon).", "Together these used 1.8 vCPU-hours."]}}